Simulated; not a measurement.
{"formula": "Zr3Ru4Al", "space_group": "Pmmm", "property": "Mössbauer parameters", "of": {"nucleus": "99Ru"}, "method": {"name": "r²SCAN", "program": "dft", "known_error": "In our tests its isomer shifts missed 11 measured ones by 0.06 mm/s on average, of a range of 1.9."}, "notes": ["The parameters are for atoms at rest. Velocities are for the γ ray of 89.4 keV. The coupling is eQVzz, for the excited level's tabulated quadrupole moment Q of +231 mb (Stone, IAEA, INDC(NDS)-0833, 2021). A site's number counts its element's sites in the structure's order.", "The isomer shift is against Ru metal, from the density at the nucleus by a straight line that is fitted to the measured shifts of 11 sites. Four of those are complex ions, which we calculated in salts of our own choice. We haven't compared this nucleus's calculated couplings with measured ones."], "values": {"sites": {"Ru1": {"isomer_shift_mm_per_s": -0.04, "quadrupole_coupling_mm_per_s": -0.23, "Vzz_1e21_V_per_m2": -2.93, "asymmetry": 0.12, "Vzz_axis": "along c"}, "Ru2": {"isomer_shift_mm_per_s": -0.3, "quadrupole_coupling_mm_per_s": -0.56, "Vzz_1e21_V_per_m2": -7.23, "asymmetry": 0.23, "Vzz_axis": "along b"}, "Ru3": {"isomer_shift_mm_per_s": -0.18, "quadrupole_coupling_mm_per_s": -0.25, "Vzz_1e21_V_per_m2": -3.24, "asymmetry": 0.31, "Vzz_axis": "along c"}}, "mean_isomer_shift_mm_per_s": -0.18}, "structure": {"cell": {"a": 3.233, "b": 4.486, "c": 9.017}, "sites": [["Zr", "1a", 0, 0, 0], ["Zr", "2r", 0, 0.5, 0.2635], ["Ru", "1f", 0.5, 0.5, 0], ["Ru", "1h", 0.5, 0.5, 0.5], ["Ru", "2s", 0.5, 0, 0.2564], ["Al", "1c", 0, 0, 0.5]], "relaxed_in": "r²SCAN", "starting_structure": "a calculated one from the Alexandria database"}, "ground_state": {"method": "r²SCAN", "program": "dft", "energy_above_hull_meV_per_atom": 16, "magnetic_order": "none"}, "notes_on_the_results": {"notes": ["By Löwdin's projections, Ru1's d orbitals hold 7.42 electrons, and dxy + dx²−y² − (dxz + dyz)/2 − dz² is +0.01, with z along the axis of Vzz; Ru2's d orbitals hold 7.52 electrons, and dxy + dx²−y² − (dxz + dyz)/2 − dz² is −0.05, with z along the axis of Vzz; Ru3's d orbitals hold 7.48 electrons, and dxy + dx²−y² − (dxz + dyz)/2 − dz² is −0.03, with z along the axis of Vzz. These counts move charge from anions to cations, so they compare only between sites with like neighbours, and to about 0.03 electron. A positive imbalance makes Vzz more positive, but uneven p orbitals, which aren't counted, often outweigh it.", "The remaining notes are on the crystal's structure and ground state.", "The crystal lies 16 meV per atom above another structure of this formula, one built by analogy with a form of Zr₃Ru₄In, in space group R-3m."]}, "run_times": {"this_property": ["r²SCAN single point with electric field gradients, 2 runs (8 atoms): 12 s (1,400 k-points) and 27 s (3,080 k-points) on 16 vCPUs (AMD EPYC).", "r²SCAN single point (8 atoms, 640 k-points): 27 s on 4 vCPUs (AMD EPYC).", "Together these used 12 vCPU-minutes."]}}